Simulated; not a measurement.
{"material": "amorphous SiO₂/largely crystalline HfO₂ with an oxide layer of 75% Ta and 25% Mg", "family": "dipole layers between amorphous silica and largely crystalline hafnia", "design": {"dopant": "Mg", "codopant": "Ta", "share": 75}, "added_cations_1e14_per_cm2": {"Mg": 1.81, "Ta": 5.44}, "method": "Learned potentials made this structure. NEP89 quenched the two films, and PET-MAD relaxed them, and then, with every mass set to 25 u, melted the middle of the stack at 5000 K, held it at 3200 K for 4.5 ps, cooled it to 1400 K in 9 ps and then to 100 K, and relaxed it. r²SCAN at 500 eV (PAW, Γ point, dipole correction) then relaxed it for up to 12 steps, towards 0.12 eV/Å. Atoms tagged 0 stayed where the potentials put them, and those tagged 2 moved as one body. The undoped stacks' and crystalline oxides' values were calculated beforehand in the DFT code, with the same PAW files. A threshold shift is the vacuum step of a blank, which is the same stack with a layer of HfO₂, less this stack's.", "check_against_measurements": "This method missed its check: for six elements, differences between mean shifts were 0.32 V off, where 0.25 was allowed and predicting no change gives 0.44. That supports a large change's direction, and not its size. The other quantities are unchecked.", "limits": "There is no silicon channel, gate metal or fixed charge, and the layer was put at the interface by hand. The potentials have no explicit long-range electrostatics. PET-MAD's energies favour large dipoles more than r²SCAN's do, so it probably exaggerates differences between layers. The slab's free faces can set its gap. The melt's height is fixed by an assumed volume for each oxide, which the added thickness mostly repeats.", "note": "This is one small glass. Its step scatters from glass to glass by 0.6 to 1.2 V, depending on the layer, so only the mean of many is a prediction. A state's shares are as the DFT code divides it among the atoms, and another division would give other shares.", "zero_of_the_shifts": "The blank only adds HfO₂ to HfO₂, which should shift nothing, yet its vacuum step lies 0.26 ± 0.05 V from that of the stack with no layer, for an unknown cause. So the zero of these shifts is unsure by about that much, and those from the blank were mostly more negative than the measured ones. This layer's mean shift is negative from the blank and positive from the stack with no layer, so the calculation doesn't show which way it moves a threshold.", "threshold_shift_of_all_cells_V": {"mean": -0.148, "standard_error": 0.067, "cells": 127, "mean_from_the_stack_with_no_layer": 0.116}, "r2SCAN": {"vacuum_step_hafnia_less_silica_eV": -3.231, "slab_gap_eV": 2.861, "highest_filled_state_shares": {"O": 0.95, "Si": 0.04, "Hf": 0.0, "Ta": 0.0, "Mg": 0.02}, "lowest_empty_state_shares": {"O": 0.35, "Si": 0.0, "Hf": 0.04, "Ta": 0.6, "Mg": 0.0}, "threshold_shift_V": 1.586, "largest_force_left_eV_per_angstrom": 0.134, "dopants": {"Mg": {"effective_coordination_number": 3.67, "oxygen_bond_angstrom": 1.937, "share_of_its_oxygens_on_Si": 0.25, "share_of_its_oxygens_on_Hf": 0.38}, "Ta": {"effective_coordination_number": 4.89, "oxygen_bond_angstrom": 1.931, "share_of_its_oxygens_on_Si": 0.17, "share_of_its_oxygens_on_Hf": 0.48}}, "Si_O_Si_bridges": 45, "oxygens_on_one_Si": 6, "O_O_bonds": 0}, "structure_from_the_learned_potentials": {"cell_angstrom": [10.5, 10.5, 29.0], "elements": "O Si Si O O Si Si O O Si O O Si O O O O O Si O O O O O O O O O Si O O Si O O O Si Si O O O Si O O O Si O O Si O O Si Si Si O Si O O O O Si O O Si Si Si O Si Si O O O O O O Hf O Hf Hf O O O O Hf Hf O Hf O O O O O O Hf Hf O O Hf Hf O O Hf O O Hf Hf O O O O Hf Hf O O Hf O O Hf O O O O O Hf O O Hf O Hf O Hf O O O O Hf O O O Hf O O O O Hf Ta Mg Ta Ta O O O O O O O O O O O Mg O Ta Ta Ta O O O O O", "tags": "0111010000010110100011110101010100000000111101111010001110010101110110011122112221212211122212112211221222211112112111221212121112222212112211211111111111111111111111111", "positions_angstrom": [[0.079, 10.281, 7.487], [8.862, 3.05, 12.99], [6.862, 5.7, 9.89], [0.714, 3.438, 9.584], [1.404, 2.57, 7.284], [6.514, 3.624, 8.806], [5.028, 10.358, 6.852], [2.867, 2.865, 5.173], [10.083, 4.404, 7.507], [9.795, 4.608, 5.896], [2.537, 8.238, 8.256], [7.607, 4.23, 9.925], [1.362, 2.436, 5.662], [8.96, 8.38, 11.516], [4.598, 0.467, 10.794], [9.0, 10.304, 5.328], [7.776, 6.977, 9.659], [5.268, 10.115, 8.431], [1.043, 3.939, 8.083], [8.203, 4.44, 5.544], [8.674, 9.21, 9.009], [5.781, 6.126, 11.036], [0.301, 10.039, 12.354], [0.634, 8.838, 10.025], [4.459, 1.349, 6.548], [1.529, 4.704, 11.942], [0.972, 0.906, 5.272], [4.426, 8.267, 10.159], [0.024, 10.211, 5.85], [1.22, 2.068, 11.647], [4.045, 9.175, 6.319], [4.873, 2.075, 11.004], [6.815, 3.069, 7.328], [0.403, 8.743, 5.329], [2.076, 5.134, 7.689], [9.358, 0.05, 8.54], [3.682, 5.298, 7.91], [0.218, 3.483, 5.135], [10.279, 6.094, 5.446], [7.656, 1.917, 5.209], [4.313, 6.702, 10.603], [2.173, 5.242, 18.155], [7.912, 1.807, 13.546], [3.551, 2.994, 11.2], [0.621, 7.326, 6.069], [3.753, 5.657, 9.493], [4.75, 2.03, 18.435], [5.205, 9.684, 9.994], [6.67, 9.336, 10.604], [2.228, 7.192, 5.858], [0.074, 8.7, 11.588], [4.264, 2.882, 6.02], [7.805, 0.562, 6.074], [8.265, 0.832, 7.619], [0.026, 2.298, 10.553], [5.599, 2.577, 9.623], [6.017, 5.191, 8.558], [6.435, 10.212, 6.069], [4.238, 3.925, 7.277], [1.66, 6.245, 11.485], [4.31, 6.599, 7.157], [1.255, 6.407, 9.902], [3.308, 7.849, 6.867], [2.238, 3.244, 12.133], [1.14, 7.734, 8.95], [9.943, 1.051, 9.685], [7.058, 3.302, 5.757], [7.988, 8.471, 10.252], [3.218, 6.654, 11.778], [5.545, 3.432, 5.14], [0.199, 7.421, 7.653], [9.29, 2.807, 11.46], [9.68, 7.295, 20.155], [4.673, 5.827, 17.984], [4.254, 3.752, 22.339], [0.372, 3.755, 23.814], [6.078, 9.014, 19.713], [3.268, 7.43, 18.591], [5.669, 5.507, 21.856], [3.139, 5.502, 22.051], [2.813, 0.251, 23.862], [7.038, 3.821, 19.863], [6.917, 2.001, 23.44], [0.636, 5.45, 19.766], [8.391, 5.503, 22.051], [6.918, 9.001, 23.44], [2.22, 9.317, 18.813], [2.155, 7.303, 16.81], [10.128, 2.659, 14.001], [8.063, 7.251, 23.863], [5.622, 3.755, 23.811], [5.666, 2.005, 21.854], [3.228, 3.445, 18.711], [1.668, 9.0, 23.441], [10.169, 0.217, 20.098], [3.466, 0.694, 16.51], [1.668, 5.501, 23.442], [4.255, 7.253, 22.34], [2.203, 1.647, 18.853], [9.31, 0.799, 16.074], [1.668, 2.002, 23.439], [0.372, 0.255, 23.813], [9.667, 3.723, 20.186], [9.505, 3.752, 22.339], [9.504, 7.254, 22.34], [0.371, 7.257, 23.816], [0.417, 2.006, 21.856], [7.483, 8.943, 17.862], [7.439, 2.098, 18.029], [6.171, 1.926, 19.787], [5.88, 5.528, 19.685], [3.14, 9.001, 22.051], [6.016, 3.537, 15.285], [8.489, 7.19, 18.203], [8.063, 0.251, 23.862], [9.785, 5.506, 18.286], [8.512, 3.832, 18.335], [4.461, 3.966, 20.178], [2.813, 7.249, 23.864], [3.14, 2.004, 22.05], [1.704, 3.747, 20.069], [8.39, 9.003, 22.051], [3.617, 0.223, 18.365], [2.814, 3.751, 23.865], [1.755, 7.14, 19.915], [9.504, 0.253, 22.338], [4.631, 0.189, 20.228], [7.699, 0.344, 17.101], [7.069, 7.19, 19.748], [4.253, 0.253, 22.338], [5.621, 0.256, 23.812], [0.419, 5.507, 21.857], [8.39, 2.003, 22.05], [5.621, 7.256, 23.815], [0.492, 8.866, 19.739], [0.418, 9.006, 21.855], [10.139, 2.506, 17.976], [3.913, 5.78, 15.352], [6.918, 5.501, 23.441], [5.668, 9.005, 21.856], [7.151, 0.197, 19.677], [6.578, 6.225, 15.273], [8.064, 3.751, 23.864], [0.455, 2.082, 19.753], [2.27, 5.324, 16.175], [8.425, 5.475, 14.936], [0.287, 7.678, 16.094], [2.925, 2.109, 15.343], [9.001, 6.996, 16.146], [4.319, 1.388, 14.275], [4.524, 7.202, 20.218], [10.242, 8.395, 17.878], [2.588, 3.164, 13.717], [8.316, 4.486, 13.333], [0.272, 9.033, 14.986], [8.874, 3.861, 16.186], [6.525, 0.654, 15.595], [3.63, 3.608, 16.605], [1.264, 1.228, 15.288], [0.106, 0.226, 14.044], [7.121, 5.374, 17.796], [10.206, 2.531, 15.903], [6.132, 1.979, 14.216], [5.536, 5.166, 16.205], [0.822, 6.003, 15.171], [0.732, 7.332, 12.251], [1.313, 3.6, 16.118], [4.704, 8.924, 18.217], [5.756, 2.297, 12.336]]}, "structure_after_r2SCAN": {"cell_angstrom": [10.5, 10.5, 29.0], "elements": "O Si Si O O Si Si O O Si O O Si O O O O O Si O O O O O O O O O Si O O Si O O O Si Si O O O Si O O O Si O O Si O O Si Si Si O Si O O O O Si O O Si Si Si O Si Si O O O O O O Hf O Hf Hf O O O O Hf Hf O Hf O O O O O O Hf Hf O O Hf Hf O O Hf O O Hf Hf O O O O Hf Hf O O Hf O O Hf O O O O O Hf O O Hf O Hf O Hf O O O O Hf O O O Hf O O O O Hf Ta Mg Ta Ta O O O O O O O O O O O Mg O Ta Ta Ta O O O O O", "tags": "0111010000010110100011110101010100000000111101111010001110010101110110011122112221212211122212112211221222211112112111221212121112222212112211211111111111111111111111111", "positions_angstrom": [[0.079, 10.281, 7.487], [8.928, 2.971, 12.916], [6.871, 5.678, 9.914], [0.769, 3.422, 9.587], [1.404, 2.57, 7.284], [6.496, 3.63, 8.796], [5.028, 10.358, 6.852], [2.867, 2.865, 5.173], [10.083, 4.404, 7.507], [9.795, 4.608, 5.896], [2.537, 8.238, 8.256], [7.578, 4.189, 9.953], [1.362, 2.436, 5.662], [8.943, 8.4, 11.53], [4.542, 0.43, 10.764], [9.0, 10.304, 5.328], [7.784, 6.963, 9.704], [5.268, 10.115, 8.431], [1.043, 3.939, 8.083], [8.203, 4.44, 5.544], [8.657, 9.221, 9.026], [5.778, 6.097, 11.056], [0.363, 9.954, 12.343], [0.622, 8.784, 10.013], [4.459, 1.349, 6.548], [1.574, 4.675, 11.945], [0.972, 0.906, 5.272], [4.428, 8.23, 10.136], [0.024, 10.211, 5.85], [1.314, 2.051, 11.646], [4.045, 9.175, 6.319], [4.912, 2.011, 10.978], [6.815, 3.069, 7.328], [0.403, 8.743, 5.329], [2.076, 5.134, 7.689], [9.358, 0.05, 8.54], [3.682, 5.298, 7.91], [0.218, 3.483, 5.135], [10.279, 6.094, 5.446], [7.656, 1.917, 5.209], [4.321, 6.675, 10.601], [2.311, 4.854, 17.958], [8.113, 1.645, 13.541], [3.678, 2.976, 11.401], [0.621, 7.326, 6.069], [3.767, 5.615, 9.502], [4.8, 1.584, 18.187], [5.186, 9.654, 9.974], [6.647, 9.326, 10.619], [2.228, 7.192, 5.858], [0.072, 8.638, 11.558], [4.264, 2.882, 6.02], [7.805, 0.562, 6.074], [8.265, 0.832, 7.619], [0.126, 2.249, 10.53], [5.544, 2.584, 9.59], [6.041, 5.21, 8.559], [6.435, 10.212, 6.069], [4.238, 3.925, 7.277], [1.667, 6.208, 11.453], [4.31, 6.599, 7.157], [1.282, 6.369, 9.875], [3.308, 7.849, 6.867], [2.284, 3.236, 12.198], [1.152, 7.704, 8.933], [10.018, 1.005, 9.683], [7.058, 3.302, 5.757], [7.972, 8.472, 10.26], [3.209, 6.652, 11.769], [5.545, 3.432, 5.14], [0.199, 7.421, 7.653], [9.362, 2.735, 11.402], [9.788, 6.885, 19.975], [4.791, 5.456, 17.795], [4.39, 3.328, 22.137], [0.508, 3.33, 23.612], [6.171, 8.627, 19.492], [3.357, 7.0, 18.389], [5.805, 5.083, 21.654], [3.275, 5.078, 21.849], [2.95, -0.174, 23.66], [7.131, 3.414, 19.699], [7.053, 1.577, 23.238], [0.754, 5.029, 19.556], [8.527, 5.078, 21.85], [7.054, 8.576, 23.238], [2.318, 8.879, 18.604], [2.264, 6.841, 16.59], [10.235, 2.821, 13.933], [8.199, 6.826, 23.662], [5.758, 3.331, 23.61], [5.802, 1.58, 21.652], [3.287, 3.001, 18.486], [1.804, 8.575, 23.239], [10.264, -0.217, 19.927], [3.401, 0.289, 16.292], [1.804, 5.076, 23.24], [4.391, 6.828, 22.139], [2.28, 1.188, 18.691], [9.373, 0.45, 15.796], [1.804, 1.577, 23.238], [0.508, -0.17, 23.611], [9.78, 3.315, 20.003], [9.641, 3.328, 22.138], [9.64, 6.829, 22.138], [0.507, 6.832, 23.614], [0.553, 1.581, 21.654], [7.602, 8.568, 17.682], [7.453, 1.734, 17.804], [6.214, 1.554, 19.553], [5.988, 5.13, 19.489], [3.276, 8.577, 21.85], [6.172, 3.22, 15.155], [8.576, 6.796, 18.043], [8.2, -0.174, 23.66], [9.894, 5.104, 18.109], [8.592, 3.43, 18.176], [4.564, 3.508, 19.946], [2.949, 6.824, 23.662], [3.276, 1.579, 21.849], [1.792, 3.314, 19.844], [8.526, 8.578, 21.85], [3.693, -0.214, 18.132], [2.95, 3.327, 23.663], [1.858, 6.722, 19.726], [9.64, -0.172, 22.136], [4.711, -0.234, 20.017], [7.785, -0.014, 16.898], [7.156, 6.81, 19.58], [4.389, -0.172, 22.137], [5.758, -0.168, 23.61], [0.555, 5.082, 21.655], [8.526, 1.579, 21.848], [5.757, 6.831, 23.613], [0.606, 8.444, 19.549], [0.554, 8.581, 21.654], [10.116, 2.003, 17.812], [4.0, 5.415, 15.147], [7.055, 5.076, 23.239], [5.805, 8.581, 21.655], [7.217, -0.17, 19.439], [6.641, 5.97, 15.176], [8.2, 3.326, 23.662], [0.529, 1.648, 19.541], [2.364, 4.858, 15.935], [8.451, 5.151, 14.851], [0.388, 7.21, 15.942], [2.97, 1.759, 15.165], [9.076, 6.614, 16.007], [4.37, 1.226, 14.063], [4.614, 6.786, 20.019], [10.368, 7.959, 17.707], [2.58, 3.22, 13.83], [8.207, 4.334, 13.193], [0.419, 8.583, 14.868], [8.924, 3.53, 16.087], [6.598, 0.29, 15.406], [3.759, 3.232, 16.396], [1.262, 0.986, 14.928], [-0.014, -0.228, 14.1], [7.238, 5.012, 17.679], [10.278, 2.228, 15.716], [6.274, 1.688, 14.066], [5.599, 4.85, 16.017], [0.846, 5.49, 15.033], [0.682, 7.243, 12.216], [1.423, 3.09, 16.27], [4.8, 8.509, 17.992], [5.972, 2.073, 12.212]]}, "run_times": ["melt and quench of 2 cells with the learned potential PET-MAD, 64 runs (169 atoms): 2,224 to 4,476 s each on 4 vCPUs (AMD EPYC, Intel Xeon).", "r²SCAN relaxation, 128 runs (169 atoms): 119 to 1,225 s each on 16 vCPUs (AMD EPYC, Intel Xeon).", "HSE06 single point, 4 runs (169 atoms): 440 to 830 s each on 16 vCPUs (AMD EPYC, Intel Xeon)."]}